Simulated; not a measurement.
{"formula": "PbBeF4", "space_group": "Pnma", "property": "dielectric response", "method": {"name": "r²SCAN perturbation theory for the field, and r²SCAN+rVV10 finite displacements for the vibrations, at 0 K", "program": "dft", "known_error": "In our tests of r²SCAN on salts of Pb or Bi, without spin–orbit coupling, no electronic permittivity under 10 was compared with a measurement."}, "notes": ["The indices and the reflectance, at normal incidence, hold well below the gap and above the vibrations, and the polarisability is by Clausius and Mossotti's relation. A single permittivity is a mean over directions, and the single index and the reflectance follow from the mean electronic permittivity. The principal indices are listed lowest first, and the birefringence is their spread.", "Tensors have x along a and y in the plane of a and b, and a Born tensor is that of the atom at its site's listed position, with a row for each direction of the field. An element's sites are numbered in the structure's order.", "The listed frequencies are harmonic, at Γ and transverse, with each degenerate set given once, and a negative one is imaginary. Stability away from Γ wasn't calculated.", "The remaining notes are on the crystal's structure and ground state.", "Without spin–orbit coupling, the gap in r²SCAN+rVV10 of a halide of Tl or Pb is typically about 10% too narrow.", "With spin–orbit coupling a gap in r²SCAN+rVV10 is usually too narrow, so it needn't be nearer the real one than the gap without."], "caution": "The crystal's structure or ground state is in some doubt; see the notes after the results.", "structure": {"cell": {"a": 8.736, "b": 5.334, "c": 6.996}, "sites": [["Pb", "4c", 0.2428, 0.25, 0.2512], ["Be", "4c", 0.0584, 0.25, 0.764], ["F", "4c", 0.1328, 0.25, 0.5622], ["F", "4c", 0.2003, 0.25, 0.9021], ["F", "8d", -0.0329, 0.0091, 0.7954]], "relaxed_in": "r²SCAN+rVV10", "starting_structure": "a calculated one from the Materials Project"}, "values": {"static_permittivity": null, "electronic_permittivity": 2.58, "ionic_permittivity": null, "refractive_index": 1.61, "principal_refractive_indices": [1.598, 1.609, 1.614], "birefringence": 0.016, "reflectance_below_the_gap": 0.054, "electronic_polarisability_Å3_per_formula_unit": 6.72, "static_permittivity_tensor": null, "electronic_permittivity_tensor": [[2.59, 0, 0], [0, 2.6, 0], [0, 0, 2.55]], "born_charges_e": [{"site": "Pb", "mean": 3.07, "tensor": [[3.28, 0, 0.14], [0, 2.82, 0], [-0.01, 0, 3.12]]}, {"site": "Be", "mean": 2.07, "tensor": [[1.98, 0, -0.17], [0, 2.28, 0], [0.1, 0, 1.94]]}, {"site": "F1", "mean": -1.29, "tensor": [[-0.92, 0, 0.45], [0, -0.95, 0], [0.5, 0, -2.0]]}, {"site": "F2", "mean": -1.32, "tensor": [[-0.96, 0, -0.24], [0, -1.26, 0], [-0.46, 0, -1.74]]}, {"site": "F3", "mean": -1.26, "tensor": [[-1.69, -0.55, 0.02], [-0.58, -1.45, -0.02], [-0.03, -0.03, -0.66]]}], "infrared_active_frequencies_cm-1": [35, 67, 83, 105, 107, 122, 132, 138, 141, 155, 209, 211, 266, 268, 345, 350, 407, 412, 427, 590, 594, 707, 713, 809, 857, 888], "permittivity_that_each_adds": null, "other_optical_frequencies_cm-1": [-32, -16, 19, 46, 48, 56, 57, 66, 69, 85, 87, 89, 93, 99, 123, 131, 136, 141, 146, 159, 163, 205, 211, 249, 254, 261, 269, 363, 365, 385, 386, 400, 412, 413, 591, 616, 708, 733, 802, 817, 867, 867, 878], "highest_polar_longitudinal_frequency_cm-1": 965}, "measured": ["Measured on BePbF4 (phase not stated): refractive index 1.612 (at 589 nm, least principal value).", "Measured on BePbF4 (phase not stated): refractive index 1.62 (at 589 nm, greatest principal value)."], "ground_state": {"method": "r²SCAN+rVV10", "program": "dft", "energy_above_hull_meV_per_atom": 58, "magnetic_order": "none"}, "notes_on_the_results": {"notes": ["Light that passes straight through the layers has indices of 1.598 and 1.614, which differ by 0.016.", "The static permittivity is too unsure to count as a result. A vibration at Γ is imaginary, at 32i cm⁻¹, so in r²SCAN+rVV10 the crystal would distort, unless zero-point motion or heat holds it. The ions' response holds only at a minimum. Moving the atoms along the vibration at 32i cm⁻¹ would lower the space group to P2_1/c. As calculated, the static permittivity would be 9.70 along a, 18.4 along b and 13.0 along c, with a mean of 13.7.", "The lowest optical vibration's kinetic energy is 73% F and 27% Pb, and the highest one's 77% Be and 23% F.", "By site, the lowest vibration's kinetic energy is 38% F3, 27% F1 and 27% Pb.", "The structure's symmetry forbids piezoelectricity.", "The remaining notes are on the crystal's structure and ground state.", "The crystal's relaxation moved far from the starting structure.", "The crystal lies 58 meV per atom above another structure of this formula, one built by analogy with a form of SrBeF₄, in space group P2_1/c."]}, "run_times": {"this_property": ["r²SCAN+rVV10 finite-difference Γ-point phonons with their ground state (24 atoms, 36 k-points): 80 s on 16 vCPUs (AMD EPYC).", "r²SCAN DFPT permittivity and Born charges with their ground state (24 atoms, 36 k-points, further k-points of its own for the field's response): 14 s on 16 vCPUs (AMD EPYC).", "Together these used 25 vCPU-minutes."]}}